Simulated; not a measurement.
{"formula": "BaIn(BO3)F2", "space_group": "P6_3/m", "property": "vacancy", "of": {"defect": "F vacancy", "charge": 0}, "method": {"name": "r²SCAN supercell, relaxed in a fixed cell", "program": "dft", "known_error": "In 25 pure metals the vacancy's energy was 0.3 eV from the measured one on average and up to 1.1 eV off, and five vacancies other than O's in compounds with a gap were 0.2 to 1.1 eV too low; no alloy or metallic compound was checked, and of magnetic compounds only two oxides, whose O vacancies were 0.3 and 0.9 eV too high."}, "notes": ["It is in a supercell of 64 atoms that repeats every 10.0 Å.", "In the compound the chemical potential of F is at most its element's, and wherever it is lower, the vacancy costs less by as much.", "Only the neutral defect was calculated, though in a crystal with a gap a charged one may cost less.", "The remaining notes are on the crystal's structure and ground state.", "The gap in r²SCAN is typically 20 to 30% too narrow, by our tests."], "values": {"formation_energy_with_its_atom_put_in_its_element_eV": 5.37, "the_same_with_no_atom_moved_eV": 5.7, "element_as": "F₂ molecules", "change_of_net_moment_muB": 1.0}, "structure": {"cell": {"a": 5.022, "c": 9.76}, "sites": [["Ba", "2b", 0, 0, 0], ["In", "2c", "1/3", "2/3", 0.25], ["B", "2d", "2/3", "1/3", 0.25], ["O", "6h", 0.3673, 0.0962, 0.25], ["F", "4f", "1/3", "2/3", 0.0336]], "relaxed_in": "r²SCAN", "starting_structure": "a calculated one from the Open Quantum Materials Database"}, "ground_state": {"method": "r²SCAN", "program": "dft", "energy_above_hull_meV_per_atom": 66, "magnetic_order": "none"}, "notes_on_the_results": {"notes": ["Relaxing moves the nearest atom, In, by 0.23 Å inwards.", "The crystal's gap in r²SCAN is 4.42 eV, and the vacancy leaves 1.0 electrons in it, about 2.6 eV above the valence band, and 1.0 empty states in it, about 3.9 eV above the valence band. Further filled levels lie up to about 0.1 eV above the valence band.", "A learned potential (PET-OMat) gave DFT its first guess, and found no other low minimum by pushing the atoms around this vacancy."]}, "run_times": {"this_property": ["The learned potential PET-OMat, relaxations of a supercell with a vacancy (63 atoms, 1 defect position): 71 s on 16 vCPUs (AMD EPYC).", "r²SCAN relaxation in a fixed cell, 3 runs (8 k-points): from 39 s (63 atoms, spin-polarised, 7 steps) to 53 s (64 atoms, 6 steps) on 16 vCPUs, summing to 2.3 min.", "r²SCAN single point, 4 runs (63 atoms, spin-polarised): from 15 s (8 k-points) to 44 s (16 k-points) on 16 vCPUs (AMD EPYC), summing to 94 s.", "r²SCAN single point, 2 runs (16 atoms): 13 s (32 k-points) and 17 s (64 k-points) on 4 vCPUs (Intel Xeon).", "Together these used 83 vCPU-minutes.", "Its runs, timed or not, include those on the perfect crystal, but not any shared ones behind its element's energy."]}}